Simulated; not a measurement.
{"property": "core-level binding energies and their shifts (XPS)", "surface": "bare Cu(111)", "species": "SbH3 (antimony trihydride), after a reaction on the surface. It is split into H2Sb (bonded to the surface's Cu) and H (bonded to the surface's Cu). Within the adsorbate 1 Sb–H bond opened.", "structure_from": "r²SCAN+rVV10 in our DFT code relaxed it, after a search with a learned potential. That search was for the whole adsorbate and met this product on the way, so other products may lie lower, and the barrier to it wasn't calculated. In that functional it lies at -2.09 eV from the clean slab and the free adsorbate.", "series": ["Core levels of the products of the adsorption of the hydrides of group 15 on bare Cu(111), changing the element", "Core levels of the products of the adsorption of compounds of Sb on bare Cu(111), changing the ligands", "Core levels of the products of the adsorption of the compounds MH3 on bare Cu(111), changing the central atom M", "Core levels of the products of the adsorption of SbH3 on the metals, nitrides and oxides that meet in selective deposition, changing the surface"], "slab": "The slab was cut from the bulk crystal, with 4 atomic layers. The lowest 2 are held at the bulk's places. Here its cell has 64 Cu, Sb and 3 H in all, on 0.88 nm², which makes 1.14 of the added species per nm².", "definition": "A binding energy is the energy that takes one electron out of that atom's core shell, with the other electrons relaxed and the nuclei held, as in the main line of an X-ray photoelectron spectrum (XPS). It counts from the Fermi level. For a shift from a gas, the clean face's work function is added. A shift is this line less the other, so that a positive one is a higher binding energy. Its initial-state part is the change in the depth of the shell's Kohn–Sham level without a hole, and its final-state part is the rest, which is negative where the hole is better screened. Satellites, multiplets and vibrations are left out.", "method": "Plane-wave PAW DFT in VASP 6.6.1, in r²SCAN, RPBE and PBEsol, all on that one structure, with a cutoff of 450 eV, real-space projectors, Gaussian smearing of 0.15 eV, a shifted 4×4 mesh, and the Coulomb kernel cut off across the vacuum. The PAW files are Cu, Sb_d_GW and H. Each energy is the difference of two self-consistent total energies, with and without the hole (ΔSCF). The hole is spherical and has no spin, and the rest of the core is frozen. The runs have no spin. The electron goes to the Fermi level. Our own classical correction, for a charge and its mirror image with the calculated dipole, takes out the repulsion of the hole's periodic images. Charges are Bader's, from critic2, and count the hole's own. They're only a rough guide to a shift, since a hole makes its atom's basin swell, and the border between two atoms of one element moves easily. So a species' gain of Bader electrons overstates what the hole draws from the slab, most of all where its atom is bonded to the surface. A bond here is a distance within about 0.4 Å of the sum of two covalent radii.", "scale": "The calculation gives only differences, so each functional is made to match one measured line of each element, which no shift depends on: Sb 3d5/2 at 528.2 eV from the Fermi level in antimony (as given by the X-Ray Data Booklet); Cu 2p3/2 at 932.7 eV from the Fermi level in copper (as given by the X-Ray Data Booklet).", "known_errors": "Our lab check was on faces of metals, clean and with atoms or small molecules. r²SCAN missed 19 measured shifts of the substrate's own top atoms by 0.07 eV on average, or 20% of their mean size (RPBE by 0.06 eV and PBEsol by 0.06 eV), and by 0.1 at most, and had the right sign in 15 of the 15 of 0.2 eV or more. It missed 34 binding energies by 0.20 eV on average, or 0.05% (RPBE by 0.26 eV and PBEsol by 0.27 eV), and by 0.7 at most. In a change of those from one species or surface to another it missed by 0.29 eV, or 23% of the changes' mean size. That met our own marks. It had no case like this one, with such a species on this sort of substrate, so these values' errors may be larger. The scale of Sb is set in a metallic crystal, and carries over to other materials less well. On such scales r²SCAN's binding energies of gases were off from measurements by -0.1 to +0.1 eV for Sn, -1.2 to -0.3 eV for Ti, -1.1 to -0.3 eV for Cr, +0.3 to +0.4 eV for Fe and +0.2 to +0.9 eV for Co (at most 0.3%), and no other element was tested. A distance between such a line and another element's has that error too, and shifts between like compounds should be surer. On the molecules by which we chose the PAW files, r²SCAN's shifts differed on average from those of all-electron PySCF, whose whole core relaxes, by 0.01 eV for Sb (0%; 3 molecules; 0.03 eV in the final-state part alone) and 0.09 eV for Cu (16%; 3 molecules; 0.10 eV in the final-state part alone). In tests on Al, Cu or Ru, a line moved by 0.02 eV on average and 0.07 at most with the holes twice as far apart, at the same coverage (6 holes, in PBEsol); by 0.01 eV on average and 0.02 at most with a finer k-mesh (6 holes, in PBEsol); by 0.04 eV on average and 0.14 at most with a cutoff of 600 eV and exact projectors (6 holes, in r²SCAN). At the top of a tall species the holes' distance moved one by 0.11 eV. No thicker slab of a metal was tested. No shift of a surface species from a free molecule was checked against measurements, and such a one also has the error of the face's vacuum level. The lines are for this coverage, and include the field of the species in the other cells. In three PBEsol tests outside metals, a quarter of the coverage moved a line by 0.14 to 0.37 eV, or 14 to 27% of the species' change to the vacuum level. A line also depends on its structure: bonds 0.02 Å shorter moved one molecule's Hf 4f by 0.22 eV.", "substrate": {"about": "Its own lines are of a hole in a supercell of 64 atoms of the bulk crystal, at the slab's calculated lattice. The scales' crystals have lattices of their own, so even a pure metal's line can differ a little from the one that sets its scale.", "binding_energy_eV": {"Cu 2p3/2": {"r²SCAN": 932.8, "RPBE": 932.81, "PBEsol": 932.81}}, "clean_face's_work_function_eV": {"r²SCAN": 4.85, "RPBE": 4.61, "PBEsol": 4.92}, "work_function_with_the_species_in_r²SCAN_eV": 4.48}, "lines": [{"line": "Sb 3d5/2", "atom": "Sb1", "which_is": "Sb in H2Sb, bonded to 2 H, and to 3 Cu of the surface", "atoms_like_it_with_itself": 1, "bond_lengths_ang": {"H": [1.84, 1.87], "surface Cu": [2.55, 2.71, 2.71]}, "height_over_the_clean_face's_outermost_heavy_atom_ang": 2.2, "binding_energy_eV": {"r²SCAN": 528.1, "RPBE": 528.16, "PBEsol": 528.17}, "shifts": [{"from": "free SbH3's Sb bonded to 3 H", "eV": {"r²SCAN": -2.59, "RPBE": -2.73, "PBEsol": -2.46}, "initial-state_part_in_r²SCAN_eV": 0.99, "final-state_part_in_r²SCAN_eV": -3.58}], "in_r²SCAN": {"bader_charge_without_and_with_the_hole_e": [0.54, 0.34], "species'_gain_of_bader_electrons_with_the_hole": 0.98, "correction_for_the_hole's_images_already_included_eV": 0.0}}, {"line": "Cu 2p3/2", "atom": "Cu2", "which_is": "surface Cu bonded to H and 9 Cu, and to Sb of the species", "atoms_like_it_with_itself": 2, "bond_lengths_ang": {"H": [1.71], "Cu": "2.49 to 2.62", "species Sb": [2.71]}, "height_over_the_clean_face's_outermost_heavy_atom_ang": 0.1, "binding_energy_eV": {"r²SCAN": 932.99, "RPBE": 932.99, "PBEsol": 933.0}, "shifts": [{"from": "the substrate's own line", "eV": {"r²SCAN": 0.18, "RPBE": 0.18, "PBEsol": 0.19}, "initial-state_part_in_r²SCAN_eV": 0.19, "final-state_part_in_r²SCAN_eV": -0.01}], "in_r²SCAN": {"bader_charge_without_and_with_the_hole_e": [0.03, 0.54], "range_of_the_like_atoms'_initial-state_shifts_from_this_one_eV": [0.0, 0.11], "correction_for_the_hole's_images_already_included_eV": 0.0}}, {"line": "Cu 2p3/2", "atom": "Cu3", "which_is": "surface Cu bonded to H and 9 Cu", "atoms_like_it_with_itself": 3, "bond_lengths_ang": {"H": [1.73], "Cu": "2.50 to 2.54"}, "height_over_the_clean_face's_outermost_heavy_atom_ang": 0.0, "binding_energy_eV": {"r²SCAN": 932.69, "RPBE": 932.7, "PBEsol": 932.71}, "shifts": [{"from": "the substrate's own line", "eV": {"r²SCAN": -0.11, "RPBE": -0.11, "PBEsol": -0.1}, "initial-state_part_in_r²SCAN_eV": -0.16, "final-state_part_in_r²SCAN_eV": 0.05}], "in_r²SCAN": {"bader_charge_without_and_with_the_hole_e": [0.08, 0.57], "range_of_the_like_atoms'_initial-state_shifts_from_this_one_eV": [-0.05, 0.06], "correction_for_the_hole's_images_already_included_eV": 0.0}}, {"line": "Cu 2p3/2", "atom": "Cu4", "which_is": "surface Cu bonded to 9 Cu, and to Sb of the species", "atoms_like_it_with_itself": 1, "bond_lengths_ang": {"Cu": "2.47 to 2.61", "species Sb": [2.55]}, "height_over_the_clean_face's_outermost_heavy_atom_ang": 0.0, "binding_energy_eV": {"r²SCAN": 932.91, "RPBE": 932.92, "PBEsol": 932.92}, "shifts": [{"from": "the substrate's own line", "eV": {"r²SCAN": 0.1, "RPBE": 0.11, "PBEsol": 0.11}, "initial-state_part_in_r²SCAN_eV": 0.16, "final-state_part_in_r²SCAN_eV": -0.06}], "in_r²SCAN": {"bader_charge_without_and_with_the_hole_e": [-0.08, 0.43], "correction_for_the_hole's_images_already_included_eV": 0.0}}], "agreement_of_the_functionals": {"shifts_whose_sign_they_agree_on": 3, "shifts_whose_sign_they_disagree_on": 0, "other_shifts_within_0.1_eV_of_zero_in_one_or_more": 1, "their_mean_span": "0.08 eV, or 10% of the shifts' mean size"}, "clean_face's_top_atoms'_binding_energies_in_r²SCAN_eV": ["Cu bonded to 9 Cu, 0.0 Å deep: 932.48", "Cu bonded to 12 Cu, 2.0 Å deep: 932.77"], "structure": {"about": "In Å, with z along the outward normal. The atoms with lines are numbered, and the rest of the species and the slab's nearest atoms follow.", "cell_ang": [[10.07, 0.0, 0.0], [-5.035, 8.721, 0.0], [0.0, 0.0, 19.0]], "atoms": ["Sb1 0.00 0.00 0.00", "Cu2 1.50 -0.66 -2.16", "Cu3 -6.06 -0.60 -2.18", "Cu4 -1.09 -0.63 -2.21", "H 0.49 1.73 -0.49", "H 1.69 -0.57 -0.47", "Cu 0.22 1.63 -2.15", "H -6.04 0.86 -1.25", "Cu -3.56 -0.62 -2.23", "Cu -2.28 0.11 -4.26", "Cu -1.04 -2.06 -4.25", "Cu -2.31 -2.80 -2.22", "Cu 2.74 -2.81 -2.23", "Cu -6.07 -2.05 -4.23", "Cu 1.48 -2.06 -4.24", "Cu 0.24 0.12 -4.22", "Cu -4.82 -2.78 -2.21", "Cu 0.20 -2.81 -2.22", "Cu -4.81 1.58 -2.18", "Cu -7.34 0.11 -4.24", "Cu -7.31 1.60 -2.19", "Cu -2.32 1.58 -2.23", "Cu -4.80 0.12 -4.27", "Cu -3.56 -4.94 -2.22", "Cu 3.98 -4.94 -2.23", "Cu -3.55 -2.06 -4.25", "Cu -1.02 2.29 -4.24", "Cu -6.07 2.30 -4.27", "Cu -8.58 2.28 -4.22"]}, "run_times": ["the ground state of a slab in VASP, in PBEsol and then RPBE and then r²SCAN (68 atoms): 1,990 s on 16 vCPUs (AMD EPYC).", "a core hole of a slab in VASP, in PBEsol and then RPBE and then r²SCAN, 4 runs (68 atoms): 1,147 to 2,024 s each on 16 vCPUs (AMD EPYC, Intel Xeon)."]}